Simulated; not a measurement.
{"formula": "BaCa3Si10O6N12", "space_group": "P1", "property": "electric field gradients and quadrupole couplings", "method": {"name": "r²SCAN", "program": "dft", "known_error": "In our tests on 74 crystals, 83 quadrupole couplings of various elements lay typically 10% from the measured ones, and within 25% four times in five, though small ones can be far off."}, "notes": ["The gradients are for atoms at rest. Vzz is the tensor's principal value of largest size. A coupling is the size of eQVzz/h, for the isotope's tabulated quadrupole moment Q (Stone, IAEA, INDC(NDS)-0833, 2021). A site's number counts its element's sites in the structure's order.", "The remaining notes are on the crystal's structure and ground state.", "The gap in r²SCAN is typically 20 to 30% too narrow, by our tests."], "caution": "Some of these results are doubtful; see the notes after them.", "values": {"sites": {"Ba": {"Vzz_1e21_V_per_m2": 7.73, "asymmetry": 0.2, "isotope": "137Ba", "quadrupole_coupling_size_MHz": 44.1, "highest_NQR_line_MHz": 22.2}, "Ca1": {"Vzz_1e21_V_per_m2": 4.62, "asymmetry": 0.92, "isotope": "43Ca", "quadrupole_coupling_size_MHz": 4.56, "highest_NQR_line_MHz": 0.888}, "Ca2": {"Vzz_1e21_V_per_m2": 4.4, "asymmetry": 0.9, "isotope": "43Ca", "quadrupole_coupling_size_MHz": 4.34, "highest_NQR_line_MHz": 0.849}, "Ca3": {"Vzz_1e21_V_per_m2": -6.14, "asymmetry": 0.95, "isotope": "43Ca", "quadrupole_coupling_size_MHz": 6.05, "highest_NQR_line_MHz": 1.17}, "Si1": {"Vzz_1e21_V_per_m2": -2.49, "asymmetry": 0.71}, "Si2": {"Vzz_1e21_V_per_m2": 2.23, "asymmetry": 0.63}, "Si3": {"Vzz_1e21_V_per_m2": -3.04, "asymmetry": 0.37}, "Si4": {"Vzz_1e21_V_per_m2": -4.92, "asymmetry": 0.42}, "Si5": {"Vzz_1e21_V_per_m2": -0.9, "asymmetry": 0.2}, "Si6": {"Vzz_1e21_V_per_m2": 0.72, "asymmetry": 0.97}, "Si7": {"Vzz_1e21_V_per_m2": -3.08, "asymmetry": 0.3}, "Si8": {"Vzz_1e21_V_per_m2": -4.94, "asymmetry": 0.43}, "Si9": {"Vzz_1e21_V_per_m2": -2.26, "asymmetry": 0.71}, "Si10": {"Vzz_1e21_V_per_m2": 2.2, "asymmetry": 0.52}, "O1": {"Vzz_1e21_V_per_m2": 3.37, "asymmetry": 0.28, "isotope": "17O", "quadrupole_coupling_size_MHz": 2.09, "highest_NQR_line_MHz": 0.616}, "O2": {"Vzz_1e21_V_per_m2": 4.35, "asymmetry": 0.35, "isotope": "17O", "quadrupole_coupling_size_MHz": 2.69, "highest_NQR_line_MHz": 0.789}, "O3": {"Vzz_1e21_V_per_m2": 4.22, "asymmetry": 0.16, "isotope": "17O", "quadrupole_coupling_size_MHz": 2.61, "highest_NQR_line_MHz": 0.78}, "O4": {"Vzz_1e21_V_per_m2": 2.98, "asymmetry": 0.86, "isotope": "17O", "quadrupole_coupling_size_MHz": 1.84, "highest_NQR_line_MHz": 0.499}, "O5": {"Vzz_1e21_V_per_m2": 4.43, "asymmetry": 0.24, "isotope": "17O", "quadrupole_coupling_size_MHz": 2.74, "highest_NQR_line_MHz": 0.813}, "O6": {"Vzz_1e21_V_per_m2": 3.36, "asymmetry": 0.39, "isotope": "17O", "quadrupole_coupling_size_MHz": 2.08, "highest_NQR_line_MHz": 0.606}, "N1": {"Vzz_1e21_V_per_m2": -3.92, "asymmetry": 0.13, "Vzz_axis": "at 87° to its shortest bond (to Si)", "isotope": "14N", "quadrupole_coupling_size_MHz": 1.94, "highest_NQR_line_MHz": 1.51}, "N2": {"Vzz_1e21_V_per_m2": -4.02, "asymmetry": 0.12, "Vzz_axis": "at 84° to its shortest bond (to Si)", "isotope": "14N", "quadrupole_coupling_size_MHz": 1.98, "highest_NQR_line_MHz": 1.55}, "N3": {"Vzz_1e21_V_per_m2": -3.88, "asymmetry": 0.17, "Vzz_axis": "at 86° to its shortest bond (to Si)", "isotope": "14N", "quadrupole_coupling_size_MHz": 1.92, "highest_NQR_line_MHz": 1.52}, "N4": {"Vzz_1e21_V_per_m2": -3.4, "asymmetry": 0.15, "Vzz_axis": "at 83° to its shortest bond (to Si)", "isotope": "14N", "quadrupole_coupling_size_MHz": 1.68, "highest_NQR_line_MHz": 1.32}, "N5": {"Vzz_1e21_V_per_m2": 2.25, "asymmetry": 0.52, "Vzz_axis": "at 24° to its shortest bond (to Si)", "isotope": "14N", "quadrupole_coupling_size_MHz": 1.11, "highest_NQR_line_MHz": 0.977}, "N6": {"Vzz_1e21_V_per_m2": -3.82, "asymmetry": 0.25, "Vzz_axis": "at 86° to its shortest bond (to Si)", "isotope": "14N", "quadrupole_coupling_size_MHz": 1.89, "highest_NQR_line_MHz": 1.53}, "N7": {"Vzz_1e21_V_per_m2": -3.39, "asymmetry": 0.2, "Vzz_axis": "at 84° to its shortest bond (to Si)", "isotope": "14N", "quadrupole_coupling_size_MHz": 1.67, "highest_NQR_line_MHz": 1.34}, "N8": {"Vzz_1e21_V_per_m2": 2.2, "asymmetry": 0.52, "Vzz_axis": "at 25° to its shortest bond (to Si)", "isotope": "14N", "quadrupole_coupling_size_MHz": 1.09, "highest_NQR_line_MHz": 0.955}, "N9": {"Vzz_1e21_V_per_m2": -4.05, "asymmetry": 0.23, "Vzz_axis": "at 82° to its shortest bond (to Si)", "isotope": "14N", "quadrupole_coupling_size_MHz": 2.0, "highest_NQR_line_MHz": 1.62}, "N10": {"Vzz_1e21_V_per_m2": -4.02, "asymmetry": 0.19, "Vzz_axis": "at 84° to its shortest bond (to Si)", "isotope": "14N", "quadrupole_coupling_size_MHz": 1.99, "highest_NQR_line_MHz": 1.59}, "N11": {"Vzz_1e21_V_per_m2": -3.64, "asymmetry": 0.29, "Vzz_axis": "at 79° to its shortest bond (to Si)", "isotope": "14N", "quadrupole_coupling_size_MHz": 1.8, "highest_NQR_line_MHz": 1.48}, "N12": {"Vzz_1e21_V_per_m2": -3.56, "asymmetry": 0.3, "Vzz_axis": "at 79° to its shortest bond (to Si)", "isotope": "14N", "quadrupole_coupling_size_MHz": 1.76, "highest_NQR_line_MHz": 1.45}}}, "structure": {"cell": {"a": 4.841, "b": 7.093, "c": 12.474, "alpha": 73.11, "beta": 84.8, "gamma": 70.55}, "sites": [["Ba", "1a", 0.0068, 0.0006, 0.0006], ["Ca", "1a", 0.242, 0.5839, 0.5282], ["Ca", "1a", 0.5961, 0.9045, 0.5269], ["Ca", "1a", 0.9112, 0.2688, 0.4844], ["Si", "1a", 0.092, 0.6381, 0.2512], ["Si", "1a", 0.0998, 0.9005, 0.7291], ["Si", "1a", 0.2813, 0.316, 0.1203], ["Si", "1a", 0.2917, 0.4474, 0.8629], ["Si", "1a", 0.4733, 0.8647, 0.2696], ["Si", "1a", 0.4804, 0.151, 0.7097], ["Si", "1a", 0.6568, 0.5675, 0.1193], ["Si", "1a", 0.6676, 0.6975, 0.8622], ["Si", "1a", 0.8533, 0.1107, 0.2515], ["Si", "1a", 0.8602, 0.3809, 0.7306], ["O", "1a", 0.091, 0.8928, 0.5996], ["O", "1a", 0.0913, 0.5083, 0.3804], ["O", "1a", 0.4345, 0.7938, 0.4035], ["O", "1a", 0.4343, 0.2217, 0.5737], ["O", "1a", 0.775, 0.1112, 0.3797], ["O", "1a", 0.7777, 0.5247, 0.6017], ["N", "1a", 0.0171, 0.532, 0.1528], ["N", "1a", 0.0267, 0.6979, 0.8271], ["N", "1a", 0.2104, 0.1022, 0.2149], ["N", "1a", 0.2241, 0.3403, 0.7592], ["N", "1a", 0.2614, 0.2997, 0.9897], ["N", "1a", 0.419, 0.6869, 0.2119], ["N", "1a", 0.4397, 0.9093, 0.7579], ["N", "1a", 0.5575, 0.7187, 0.9885], ["N", "1a", 0.6349, 0.481, 0.8286], ["N", "1a", 0.6251, 0.3173, 0.1519], ["N", "1a", 0.8176, 0.8844, 0.2308], ["N", "1a", 0.8315, 0.1348, 0.7405]], "relaxed_in": "r²SCAN", "starting_structure": "a calculated one from the Materials Project"}, "ground_state": {"method": "r²SCAN", "program": "dft", "energy_above_hull_meV_per_atom": 4, "magnetic_order": "none"}, "notes_on_the_results": {"notes": ["By Löwdin's projections, N10's p orbital along the axis of Vzz holds 1.68 electrons, and the two across it 1.47 each on average; N2's p orbital along the axis of Vzz holds 1.68 electrons, and the two across it 1.47 each on average; N9's p orbital along the axis of Vzz holds 1.68 electrons, and the two across it 1.47 each on average. These counts move charge from anions to cations, so they compare only between sites with like neighbours, and to about 0.03 electron. In our tests such counts followed large changes of a gradient, but not always those of about 10%.", "Where the asymmetry is near 1, Vzz's sign and axis say little."]}, "run_times": {"this_property": ["r²SCAN single point with electric field gradients (32 atoms, 120 k-points): 24 s on 16 vCPUs (AMD EPYC).", "r²SCAN single point (32 atoms, 120 k-points): 38 s on 16 vCPUs (AMD EPYC).", "Together these used 17 vCPU-minutes."]}}